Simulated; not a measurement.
{"formula": "C7H7BrN2O", "space_group": "P2_1", "property": "Bader charges", "method": {"name": "r²SCAN+rVV10, with Bader's analysis of the density", "program": "our DFT code", "known_error": "In our tests on over 100 crystals, our DFT code's and VASP's mean charges of an element differed by 0.01 e in the median, and by about 0.3 e at most, in perchlorates, where our DFT code's match a calculation with all the electrons."}, "notes": ["Sites are numbered by element in the order of the structure's list, and are given only where an element's atoms differ by 0.05 e or more.", "A Bader charge is not an oxidation state: in a salt it's usually smaller, and in an alloy it also counts how the atoms share the space.", "Our own script averages the atoms' charges, and gives any maximum of the density on a bond between two like atoms of a non-metal or metalloid to those atoms.", "The remaining notes are on the crystal's structure and ground state.", "In a crystal of molecules, the gap in r²SCAN+rVV10 was typically 35 to 45% narrower than by G₀W₀ in our tests."], "structure": {"cell": {"a": 4.577, "b": 5.312, "c": 15.518, "beta": 96.89}, "sites": [["C", "2a", -0.001, 0, 0.2569], ["C", "2a", 0.0784, 0.8376, 0.1936], ["C", "2a", 0.1482, 0.9889, 0.3401], ["C", "2a", 0.2214, 0.3655, 0.0922], ["C", "2a", 0.3041, 0.6633, 0.2141], ["C", "2a", 0.3737, 0.8177, 0.3617], ["C", "2a", 0.4499, 0.6543, 0.2983], ["H", "2a", -0.0326, 0.8499, 0.128], ["H", "2a", 0.1776, 0.6339, 0.7589], ["H", "2a", 0.2355, 0.0995, 0.9985], ["H", "2a", 0.3793, 0.9734, 0.8472], ["H", "2a", 0.3752, 0.0187, 0.6854], ["H", "2a", 0.4196, 0.7073, 0.954], ["H", "2a", 0.4877, 0.8094, 0.4269], ["O", "2a", 0.0533, 0.8766, 0.9129], ["N", "2a", 0.358, 0.2194, 0.0389], ["N", "2a", 0.4003, 0.5019, 0.1513], ["Br", "2a", 0.0425, 0.2144, 0.4264]], "relaxed_in": "r²SCAN+rVV10", "starting_structure": "a measured one from the Crystallography Open Database"}, "values": {"mean_charges_e": {"C": 0.33, "H": 0.25, "O": -1.3, "N": -1.33, "Br": -0.09}, "charges_of_unlike_sites_e": {"C1": 0.02, "C2": -0.01, "C3": -0.12, "C4": 2.02, "C5": 0.39, "C6": 0.02, "C7": -0.01, "H1": 0.07, "H2": 0.07, "H3": 0.5, "H4": 0.48, "H5": 0.07, "H6": 0.49, "H7": 0.09}, "mean_basin_volumes_Å3": {"C": 9.8, "H": 5.1, "O": 15.8, "N": 15.6, "Br": 36.3}}, "ground_state": {"method": "r²SCAN+rVV10", "program": "our DFT code", "energy_above_hull_meV_per_atom": 225, "magnetic_order": "none"}, "run_times": {"this_property": ["Our DFT code, r²SCAN+rVV10 single point with Bader charges (36 atoms, 112 k-points): 17 s on 16 vCPUs (AMD EPYC)."]}}